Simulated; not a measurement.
{"material": "amorphous SiO₂/largely crystalline HfO₂ with an oxide layer of 75% Ti and 25% W", "family": "dipole layers between amorphous silica and largely crystalline hafnia", "design": {"dopant": "W", "codopant": "Ti", "share": 75}, "added_cations_1e14_per_cm2": {"Ti": 5.44, "W": 1.81}, "method": "Learned potentials made this structure. NEP89 quenched the two films, and PET-MAD relaxed them, and then, with every mass set to 25 u, melted the middle of the stack at 5000 K, held it at 3200 K for 4.5 ps, cooled it to 1400 K in 9 ps and then to 100 K, and relaxed it. r²SCAN at 500 eV (PAW, Γ point, dipole correction) then relaxed it for up to 12 steps, towards 0.12 eV/Å. Atoms tagged 0 stayed where the potentials put them, and those tagged 2 moved as one body. The undoped stacks' and crystalline oxides' values were calculated beforehand in the DFT code, with the same PAW files. A threshold shift is the vacuum step of a blank, which is the same stack with a layer of HfO₂, less this stack's.", "check_against_measurements": "This method missed its check: for six elements, differences between mean shifts were 0.32 V off, where 0.25 was allowed and predicting no change gives 0.44. That supports a large change's direction, and not its size. The other quantities are unchecked. Measured with Ti alone, in other stacks: about +0.25 V for 1 nm of its oxide (Maeng et al., Applied Physics Letters 96, 082905, 2010). No measured shift was compared for W.", "limits": "There is no silicon channel, gate metal or fixed charge, and the layer was put at the interface by hand. The potentials have no explicit long-range electrostatics. PET-MAD's energies favour large dipoles more than r²SCAN's do, so it probably exaggerates differences between layers. The slab's free faces can set its gap. The melt's height is fixed by an assumed volume for each oxide, which the added thickness mostly repeats.", "note": "This is one small glass. Its step scatters from glass to glass by 0.6 to 1.2 V, depending on the layer, so only the mean of many is a prediction. A state's shares are as the DFT code divides it among the atoms, and another division would give other shares.", "zero_of_the_shifts": "The blank only adds HfO₂ to HfO₂, which should shift nothing, yet its vacuum step lies 0.26 ± 0.05 V from that of the stack with no layer, for an unknown cause. So the zero of these shifts is unsure by about that much, and those from the blank were mostly more negative than the measured ones. This layer's mean shift is negative from the blank and positive from the stack with no layer, so the calculation doesn't show which way it moves a threshold.", "threshold_shift_of_all_cells_V": {"mean": -0.244, "standard_error": 0.078, "cells": 125, "mean_from_the_stack_with_no_layer": 0.011}, "r2SCAN": {"vacuum_step_hafnia_less_silica_eV": -1.514, "slab_gap_eV": 3.317, "highest_filled_state_shares": {"O": 0.95, "Si": 0.0, "Hf": 0.04, "Ti": 0.0, "W": 0.0}, "lowest_empty_state_shares": {"O": 0.21, "Si": 0.0, "Hf": 0.05, "Ti": 0.71, "W": 0.03}, "threshold_shift_V": 0.219, "largest_force_left_eV_per_angstrom": 1.04, "dopants": {"Ti": {"effective_coordination_number": 4.39, "oxygen_bond_angstrom": 1.877, "share_of_its_oxygens_on_Si": 0.35, "share_of_its_oxygens_on_Hf": 0.48}, "W": {"effective_coordination_number": 4.06, "oxygen_bond_angstrom": 1.793, "share_of_its_oxygens_on_Si": 0.22, "share_of_its_oxygens_on_Hf": 0.44}}, "Si_O_Si_bridges": 42, "oxygens_on_one_Si": 12, "O_O_bonds": 0}, "structure_from_the_learned_potentials": {"cell_angstrom": [10.5, 10.5, 29.0], "elements": "O O Si O O O O Si O O O Si O O O Si O Si Si O O O O O O O Si O Si Si O O O Si O O Si O Si O Si O O O O Si O O Si O Si O O O O Si O O Si O O Si Si O O Si Si O Si Si O O O O Hf O O O O O O O O O Hf Hf O Hf Hf O O Hf O Hf O O O Hf O Hf Hf O O O O O O Hf Hf O O O Hf Hf O O Hf O Hf O O Hf O O O Hf O O O O Hf Hf O Hf O O O Hf O O O O Hf Hf O O O O Ti W O O O O O O O Ti O Ti O Ti O Ti O O W O Ti O", "tags": "10001001100001100100101100100110101011111001100111110011100001001111001122121112221222121112211211212121222122111212121122221221111222112111212111111111111111111111111111", "positions_angstrom": [[6.339, 9.026, 9.722], [10.329, 9.98, 5.277], [3.38, 1.358, 5.98], [6.757, 5.049, 8.174], [0.893, 9.151, 9.587], [6.169, 8.656, 5.476], [4.841, 9.188, 7.659], [2.126, 9.35, 10.595], [7.66, 3.265, 12.501], [3.032, 5.545, 5.052], [8.821, 7.913, 5.353], [7.364, 7.682, 6.02], [7.902, 3.769, 6.205], [8.39, 7.403, 10.141], [1.782, 0.254, 11.277], [0.332, 0.782, 6.095], [10.494, 8.426, 7.385], [4.158, 2.098, 8.996], [10.331, 9.633, 8.474], [9.469, 2.91, 8.201], [9.095, 4.921, 9.974], [4.723, 3.605, 8.801], [4.567, 6.253, 9.424], [5.192, 0.865, 9.336], [10.488, 4.592, 6.497], [1.016, 7.548, 5.086], [10.081, 3.767, 9.442], [3.54, 8.05, 5.714], [9.413, 3.357, 6.64], [5.684, 7.642, 13.874], [10.079, 3.991, 12.971], [0.295, 0.471, 7.698], [10.44, 2.735, 10.599], [10.304, 8.426, 5.755], [1.255, 2.079, 18.278], [1.853, 0.997, 5.659], [1.515, 6.841, 12.281], [5.232, 9.225, 14.019], [2.652, 1.549, 11.629], [9.521, 1.422, 12.604], [0.054, 2.635, 12.21], [9.912, 2.078, 5.773], [6.963, 6.157, 5.716], [5.686, 4.736, 10.903], [0.916, 4.572, 8.969], [3.625, 4.202, 5.818], [1.872, 6.428, 7.217], [2.133, 8.237, 11.751], [7.729, 8.458, 9.103], [3.62, 9.332, 9.947], [5.529, 4.912, 9.265], [10.058, 5.978, 15.96], [3.558, 1.579, 7.587], [3.666, 2.724, 5.128], [3.113, 2.234, 10.234], [4.99, 9.746, 9.167], [4.593, 7.027, 14.962], [4.324, 0.111, 5.513], [2.386, 6.914, 5.733], [5.187, 4.408, 6.185], [7.48, 7.823, 7.619], [9.144, 6.223, 10.94], [4.714, 9.126, 6.058], [2.556, 3.998, 7.041], [0.17, 6.56, 11.408], [8.513, 4.499, 13.154], [7.971, 1.755, 13.002], [1.63, 2.44, 12.523], [6.7, 4.818, 6.562], [1.29, 4.928, 7.453], [8.32, 5.842, 12.272], [8.803, 9.688, 8.991], [6.485, 5.743, 23.884], [1.235, 8.497, 22.123], [2.954, 3.246, 18.554], [1.226, 5.77, 21.932], [5.31, 2.432, 14.379], [3.023, 1.9, 20.113], [9.955, 7.182, 19.865], [4.739, 8.499, 22.112], [4.737, 0.524, 21.927], [6.485, 0.493, 23.879], [8.224, 4.53, 18.353], [2.982, 5.745, 23.878], [9.987, 9.617, 22.421], [8.233, 1.78, 23.516], [2.977, 4.605, 20.235], [8.234, 7.029, 23.514], [1.25, 0.737, 19.835], [3.006, 9.863, 20.233], [4.561, 0.483, 15.591], [4.735, 1.782, 23.51], [4.733, 3.248, 22.121], [4.654, 0.654, 19.724], [6.414, 7.078, 19.768], [9.984, 8.182, 23.948], [7.184, 7.345, 14.378], [8.295, 0.676, 19.877], [6.482, 8.185, 23.936], [4.693, 5.851, 19.813], [4.734, 7.034, 23.505], [9.308, 0.462, 16.453], [6.482, 2.934, 23.945], [6.402, 1.93, 19.82], [1.23, 3.245, 22.121], [9.982, 5.74, 23.884], [8.241, 8.494, 22.123], [10.034, 8.616, 18.374], [9.98, 4.364, 22.414], [9.981, 2.932, 23.941], [8.257, 9.759, 18.411], [9.984, 4.669, 20.258], [8.252, 5.995, 19.744], [2.981, 4.365, 22.414], [9.97, 9.88, 20.246], [2.988, 8.184, 23.935], [2.873, 8.52, 18.51], [9.988, 0.492, 23.893], [10.13, 3.334, 18.653], [4.248, 6.725, 17.934], [2.982, 2.934, 23.941], [2.988, 9.617, 22.41], [8.24, 0.518, 21.936], [4.736, 5.769, 21.928], [2.972, 7.132, 20.032], [1.233, 1.781, 23.513], [2.989, 0.493, 23.878], [2.941, 8.66, 16.425], [1.273, 4.563, 18.365], [4.267, 1.698, 17.944], [7.824, 6.29, 15.912], [6.485, 4.366, 22.415], [8.231, 3.241, 22.121], [1.232, 7.031, 23.512], [10.025, 1.91, 20.134], [8.261, 7.227, 17.876], [8.232, 5.768, 21.932], [1.236, 5.996, 19.778], [6.614, 4.627, 20.311], [1.234, 9.775, 18.423], [1.23, 0.522, 21.932], [1.212, 7.229, 18.051], [6.491, 9.617, 22.41], [6.607, 8.624, 18.484], [8.148, 4.764, 14.677], [3.768, 3.808, 16.45], [2.74, 5.79, 12.002], [6.193, 8.514, 16.555], [4.598, 9.134, 15.913], [8.528, 1.971, 16.367], [4.707, 9.555, 18.309], [0.032, 8.52, 16.293], [9.831, 3.157, 16.514], [6.8, 0.713, 12.683], [7.996, 1.857, 14.632], [4.935, 4.178, 18.639], [8.375, 2.059, 18.339], [5.21, 0.767, 13.676], [6.468, 9.92, 20.231], [6.653, 3.408, 18.763], [3.919, 1.054, 12.487], [4.454, 6.056, 11.278], [6.14, 5.456, 16.446], [4.337, 5.739, 16.375], [6.605, 2.589, 16.834], [2.391, 5.982, 16.055], [0.95, 7.031, 15.764], [1.126, 7.076, 13.887], [4.882, 2.329, 16.176], [5.37, 7.156, 12.367]]}, "structure_after_r2SCAN": {"cell_angstrom": [10.5, 10.5, 29.0], "elements": "O O Si O O O O Si O O O Si O O O Si O Si Si O O O O O O O Si O Si Si O O O Si O O Si O Si O Si O O O O Si O O Si O Si O O O O Si O O Si O O Si Si O O Si Si O Si Si O O O O Hf O O O O O O O O O Hf Hf O Hf Hf O O Hf O Hf O O O Hf O Hf Hf O O O O O O Hf Hf O O O Hf Hf O O Hf O Hf O O Hf O O O Hf O O O O Hf Hf O Hf O O O Hf O O O O Hf Hf O O O O Ti W O O O O O O O Ti O Ti O Ti O Ti O O W O Ti O", "tags": "10001001100001100100101100100110101011111001100111110011100001001111001122121112221222121112211211212121222122111212121122221221111222112111212111111111111111111111111111", "positions_angstrom": [[6.352, 9.022, 9.725], [10.329, 9.98, 5.277], [3.38, 1.358, 5.98], [6.757, 5.049, 8.174], [0.92, 9.257, 9.599], [6.169, 8.656, 5.476], [4.841, 9.188, 7.659], [2.19, 9.37, 10.575], [7.767, 3.304, 12.543], [3.032, 5.545, 5.052], [8.821, 7.913, 5.353], [7.364, 7.682, 6.02], [7.902, 3.769, 6.205], [8.388, 7.376, 10.089], [1.91, 0.165, 11.477], [0.332, 0.782, 6.095], [10.494, 8.426, 7.385], [4.211, 2.077, 8.989], [10.331, 9.633, 8.474], [9.469, 2.91, 8.201], [9.042, 4.858, 9.944], [4.723, 3.605, 8.801], [4.585, 6.26, 9.42], [5.323, 0.895, 9.236], [10.488, 4.592, 6.497], [1.016, 7.548, 5.086], [10.089, 3.743, 9.446], [3.54, 8.05, 5.714], [9.413, 3.357, 6.64], [5.783, 7.611, 13.909], [10.189, 4.049, 12.972], [0.295, 0.471, 7.698], [10.506, 2.746, 10.617], [10.304, 8.426, 5.755], [1.778, 1.974, 18.461], [1.853, 0.997, 5.659], [1.568, 6.722, 12.016], [5.369, 9.187, 14.213], [2.786, 1.492, 11.737], [9.657, 1.47, 12.682], [0.17, 2.677, 12.228], [9.912, 2.078, 5.773], [6.963, 6.157, 5.716], [5.747, 4.771, 10.89], [0.907, 4.571, 8.963], [3.625, 4.202, 5.818], [1.872, 6.428, 7.217], [2.279, 8.084, 11.538], [7.734, 8.46, 9.093], [3.66, 9.47, 9.909], [5.536, 4.911, 9.256], [10.12, 5.897, 15.9], [3.558, 1.579, 7.587], [3.666, 2.724, 5.128], [3.237, 2.097, 10.292], [5.046, 9.786, 9.137], [4.826, 6.84, 15.013], [4.324, 0.111, 5.513], [2.386, 6.914, 5.733], [5.187, 4.408, 6.185], [7.48, 7.823, 7.619], [9.161, 6.192, 10.849], [4.714, 9.126, 6.058], [2.556, 3.998, 7.041], [0.239, 6.499, 11.131], [8.617, 4.565, 13.163], [8.143, 1.852, 13.161], [1.746, 2.46, 12.53], [6.7, 4.818, 6.562], [1.29, 4.928, 7.453], [8.44, 5.885, 12.248], [8.806, 9.687, 8.989], [7.024, 5.612, 24.062], [1.774, 8.366, 22.302], [3.436, 3.161, 18.752], [1.766, 5.639, 22.11], [5.438, 2.452, 14.552], [3.555, 1.77, 20.295], [10.402, 7.046, 20.127], [5.278, 8.368, 22.29], [5.277, 0.393, 22.105], [7.025, 0.362, 24.058], [8.716, 4.36, 18.524], [3.522, 5.614, 24.056], [10.527, 9.486, 22.599], [8.773, 1.649, 23.695], [3.481, 4.48, 20.418], [8.773, 6.898, 23.692], [1.776, 0.618, 20.001], [3.549, 9.74, 20.387], [5.242, 0.485, 15.843], [5.274, 1.651, 23.689], [5.273, 3.117, 22.3], [5.189, 0.541, 19.886], [6.901, 6.939, 19.881], [10.524, 8.051, 24.127], [7.313, 7.359, 14.333], [8.824, 0.54, 20.031], [7.022, 8.054, 24.114], [5.19, 5.752, 19.992], [5.274, 6.903, 23.684], [9.405, 0.307, 16.281], [7.022, 2.803, 24.123], [6.931, 1.78, 19.996], [1.77, 3.114, 22.299], [10.521, 5.609, 24.062], [8.78, 8.363, 22.302], [10.591, 8.438, 18.627], [10.519, 4.233, 22.592], [10.521, 2.801, 24.12], [8.844, 9.652, 18.547], [10.493, 4.519, 20.417], [8.765, 5.841, 19.908], [3.521, 4.234, 22.592], [10.514, 9.731, 20.428], [3.528, 8.053, 24.113], [3.388, 8.402, 18.724], [10.528, 0.361, 24.071], [10.628, 3.188, 18.778], [4.562, 6.551, 18.079], [3.522, 2.802, 24.119], [3.527, 9.486, 22.588], [8.78, 0.387, 22.114], [5.275, 5.638, 22.106], [3.583, 7.016, 20.3], [1.772, 1.65, 23.691], [3.529, 0.362, 24.056], [3.578, 8.717, 16.689], [1.754, 4.471, 18.541], [4.752, 1.615, 18.112], [7.957, 6.388, 15.951], [7.024, 4.234, 22.594], [8.771, 3.11, 22.299], [1.771, 6.9, 23.691], [10.526, 1.775, 20.272], [8.785, 7.101, 18.056], [8.772, 5.637, 22.11], [1.759, 5.862, 20.017], [7.155, 4.489, 20.502], [1.742, 9.706, 18.557], [1.77, 0.391, 22.11], [1.756, 7.21, 18.535], [7.031, 9.486, 22.588], [7.204, 8.498, 18.653], [8.22, 4.89, 14.662], [4.086, 3.781, 16.695], [2.781, 5.643, 11.867], [6.736, 8.206, 16.718], [5.17, 9.159, 16.207], [8.908, 1.916, 16.464], [5.335, 9.47, 18.453], [0.649, 8.304, 16.366], [10.343, 2.949, 16.625], [6.99, 0.747, 12.97], [8.294, 2.145, 14.759], [5.453, 4.05, 18.843], [8.882, 1.865, 18.435], [5.378, 0.773, 13.859], [7.04, 9.771, 20.407], [7.15, 3.293, 18.967], [4.05, 1.072, 12.657], [4.506, 6.076, 11.267], [6.393, 5.382, 16.574], [4.619, 5.664, 16.475], [7.05, 2.581, 17.008], [2.483, 6.05, 16.064], [1.038, 6.83, 15.448], [1.119, 6.95, 13.591], [5.316, 2.344, 16.389], [5.362, 7.203, 12.401]]}, "run_times": ["melt and quench of 2 cells with the learned potential PET-MAD, 64 runs (170 atoms): 3,708 to 6,446 s each on 4 vCPUs (AMD EPYC).", "r²SCAN relaxation, 128 runs (170 atoms): 111 to 1,023 s each on 16 vCPUs (AMD EPYC, Intel Xeon).", "HSE06 single point, 4 runs (170 atoms): 633 to 946 s each on 16 vCPUs (AMD EPYC, Intel Xeon)."]}